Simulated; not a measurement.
{"material": "amorphous SiO₂/largely crystalline HfO₂ with an oxide layer of 50% Ge and 50% Mo", "family": "dipole layers between amorphous silica and largely crystalline hafnia", "design": {"dopant": "Mo", "codopant": "Ge", "share": 50}, "added_cations_1e14_per_cm2": {"Ge": 3.63, "Mo": 3.63}, "method": "Learned potentials made this structure. NEP89 quenched the two films, and PET-MAD relaxed them, and then, with every mass set to 25 u, melted the middle of the stack at 5000 K, held it at 3200 K for 4.5 ps, cooled it to 1400 K in 9 ps and then to 100 K, and relaxed it. r²SCAN at 500 eV (PAW, Γ point, dipole correction) then relaxed it for up to 12 steps, towards 0.12 eV/Å. Atoms tagged 0 stayed where the potentials put them, and those tagged 2 moved as one body. The undoped stacks' and crystalline oxides' values were calculated beforehand in the DFT code, with the same PAW files. A threshold shift is the vacuum step of a blank, which is the same stack with a layer of HfO₂, less this stack's.", "check_against_measurements": "This method missed its check: for six elements, differences between mean shifts were 0.32 V off, where 0.25 was allowed and predicting no change gives 0.44. That supports a large change's direction, and not its size. The other quantities are unchecked. No measured shift was compared for Ge. No measured shift was compared for Mo.", "limits": "There is no silicon channel, gate metal or fixed charge, and the layer was put at the interface by hand. The potentials have no explicit long-range electrostatics. PET-MAD's energies favour large dipoles more than r²SCAN's do, so it probably exaggerates differences between layers. The slab's free faces can set its gap. The melt's height is fixed by an assumed volume for each oxide, which the added thickness mostly repeats.", "note": "This is one small glass. Its step scatters from glass to glass by 0.6 to 1.2 V, depending on the layer, so only the mean of many is a prediction. A state's shares are as the DFT code divides it among the atoms, and another division would give other shares.", "zero_of_the_shifts": "The blank only adds HfO₂ to HfO₂, which should shift nothing, yet its vacuum step lies 0.26 ± 0.05 V from that of the stack with no layer, for an unknown cause. So the zero of these shifts is unsure by about that much, and those from the blank were mostly more negative than the measured ones.", "threshold_shift_of_all_cells_V": {"mean": -0.362, "standard_error": 0.067, "cells": 127, "mean_from_the_stack_with_no_layer": -0.097}, "r2SCAN": {"vacuum_step_hafnia_less_silica_eV": -1.414, "slab_gap_eV": 1.552, "highest_filled_state_shares": {"Si": 0.0, "O": 0.95, "Hf": 0.04, "Mo": 0.0, "Ge": 0.0}, "lowest_empty_state_shares": {"Si": 0.0, "O": 0.36, "Hf": 0.02, "Mo": 0.62, "Ge": 0.0}, "threshold_shift_V": 0.166, "largest_force_left_eV_per_angstrom": 0.095, "dopants": {"Ge": {"effective_coordination_number": 3.94, "oxygen_bond_angstrom": 1.757, "share_of_its_oxygens_on_Si": 0.23, "share_of_its_oxygens_on_Hf": 0.46}, "Mo": {"effective_coordination_number": 4.56, "oxygen_bond_angstrom": 1.835, "share_of_its_oxygens_on_Si": 0.0, "share_of_its_oxygens_on_Hf": 0.76}}, "Si_O_Si_bridges": 45, "oxygens_on_one_Si": 6, "O_O_bonds": 0}, "structure_from_the_learned_potentials": {"cell_angstrom": [10.5, 10.5, 30.0], "elements": "Si O O O O O O Si O Si O O Si O Si Si O O O O O O O Si O Si Si Si O Si O O Si O Si O O O Si Si O O O O O O Si Si O O O O O O Si Si O O O O O Si Si O O O O Si O Si O Si Hf O O Hf O O Hf Hf Hf O O Hf O O Hf O O O O O O Hf Hf O O Hf O O O O O O O O Hf O O Hf O O Hf Hf O O Hf O O O O O O Hf O Hf O O O Hf O O O Hf Hf Hf Hf O O O O O Hf Hf O Mo Ge Mo O O Mo O O Ge O O O O Ge O O Ge O O Mo O O O O O O O", "tags": "1110101010101110100110010101011000111110100101100001110011010011010000012111122211122211212122121112111211122212212212112221211112122121212122221111111111111111111111111111", "positions_angstrom": [[7.261, 4.228, 12.039], [2.649, 10.268, 11.145], [0.468, 5.1, 13.795], [4.388, 4.452, 6.11], [2.452, 7.564, 11.411], [7.135, 4.186, 6.043], [2.18, 2.478, 11.732], [8.097, 5.47, 6.418], [6.723, 2.725, 12.21], [2.338, 1.19, 5.854], [6.39, 1.419, 9.853], [5.652, 2.505, 7.487], [5.626, 7.395, 9.675], [7.086, 6.694, 9.787], [9.988, 5.091, 12.525], [0.326, 8.301, 8.479], [8.234, 8.543, 11.735], [5.387, 7.601, 8.088], [7.51, 8.94, 7.021], [6.777, 0.108, 12.126], [3.474, 5.786, 12.887], [2.685, 3.723, 7.822], [7.8, 0.941, 7.612], [1.433, 3.614, 10.843], [9.202, 10.196, 5.466], [6.123, 1.424, 11.467], [0.176, 9.542, 5.797], [0.848, 4.307, 15.201], [9.549, 5.746, 5.717], [3.135, 1.309, 11.126], [9.867, 6.541, 11.82], [5.148, 8.707, 5.826], [6.307, 1.23, 8.259], [0.181, 9.492, 7.411], [1.801, 8.934, 10.904], [6.242, 5.374, 12.621], [9.626, 8.04, 9.543], [4.511, 6.448, 10.371], [7.337, 5.238, 9.143], [5.132, 10.328, 6.082], [6.677, 4.296, 15.789], [1.743, 5.409, 5.882], [5.978, 4.854, 8.324], [2.371, 4.937, 10.657], [0.517, 6.892, 7.689], [3.385, 1.736, 9.561], [3.224, 6.155, 11.325], [0.481, 6.482, 6.115], [0.49, 7.967, 5.329], [2.345, 2.781, 5.397], [3.814, 0.568, 5.537], [5.819, 8.785, 10.498], [1.64, 8.737, 9.304], [0.029, 4.045, 11.442], [2.765, 4.144, 6.252], [6.256, 7.944, 6.757], [7.611, 4.321, 10.442], [6.018, 8.186, 13.054], [8.501, 5.274, 7.994], [4.563, 1.398, 11.824], [6.557, 0.323, 5.419], [7.849, 10.387, 6.35], [6.711, 9.028, 11.846], [0.332, 9.014, 11.607], [1.267, 0.123, 5.225], [1.029, 2.835, 9.469], [5.297, 0.058, 7.708], [2.272, 2.344, 8.567], [1.971, 1.234, 7.438], [5.749, 4.013, 6.933], [7.004, 6.656, 6.138], [9.626, 8.012, 11.177], [10.091, 2.219, 24.34], [4.668, 8.802, 19.003], [1.884, 0.016, 15.947], [8.764, 2.191, 16.247], [7.246, 7.689, 21.031], [3.694, 3.968, 24.767], [2.251, 7.467, 23.245], [4.842, 5.716, 24.333], [1.237, 2.163, 20.541], [5.949, 9.17, 16.258], [2.376, 1.945, 18.97], [10.09, 5.718, 24.349], [6.091, 5.717, 22.748], [6.133, 0.466, 24.714], [0.991, 9.325, 20.652], [10.32, 0.693, 20.467], [8.942, 7.47, 24.775], [1.943, 0.552, 13.499], [8.945, 0.475, 24.775], [9.571, 5.738, 20.223], [8.943, 3.967, 24.77], [4.84, 9.214, 24.339], [8.697, 0.296, 19.396], [0.841, 9.212, 22.763], [5.092, 6.583, 15.086], [3.123, 6.561, 14.662], [7.044, 6.835, 17.081], [0.884, 3.97, 24.713], [5.773, 3.701, 18.686], [7.494, 3.896, 21.107], [4.551, 0.281, 14.565], [3.369, 9.215, 22.951], [4.847, 6.313, 20.375], [7.333, 9.254, 19.007], [1.108, 5.767, 20.449], [8.621, 2.22, 22.951], [0.885, 0.468, 24.713], [7.507, 7.469, 23.242], [4.525, 0.788, 17.304], [3.693, 7.466, 24.766], [10.092, 9.218, 24.35], [8.4, 7.438, 19.4], [8.62, 9.221, 22.964], [3.365, 5.717, 22.95], [1.216, 8.063, 17.329], [0.848, 2.217, 22.758], [2.266, 0.388, 21.089], [4.911, 0.642, 20.2], [0.839, 5.721, 22.762], [3.372, 2.216, 22.957], [6.134, 3.973, 24.714], [6.082, 2.231, 20.617], [3.694, 0.465, 24.77], [6.01, 9.256, 20.561], [7.262, 0.364, 21.1], [4.541, 3.57, 20.812], [10.188, 3.355, 19.667], [7.508, 0.47, 23.247], [7.792, 2.15, 19.485], [8.619, 5.72, 22.96], [6.133, 7.463, 24.709], [5.056, 7.794, 17.293], [7.504, 3.97, 23.242], [3.438, 0.315, 18.818], [4.84, 2.217, 24.346], [1.868, 7.512, 21.094], [6.094, 2.223, 22.763], [1.791, 3.989, 21.189], [0.884, 7.469, 24.723], [6.094, 9.213, 22.756], [2.256, 3.966, 23.241], [2.257, 0.466, 23.242], [9.68, 8.816, 20.085], [4.399, 4.899, 19.566], [1.103, 1.307, 14.85], [8.848, 7.84, 15.772], [9.301, 0.947, 17.65], [6.951, 1.428, 15.861], [6.624, 4.949, 17.35], [1.789, 9.469, 18.717], [7.509, 5.596, 19.114], [6.323, 6.65, 13.819], [4.881, 5.712, 17.734], [0.923, 6.766, 18.641], [8.227, 3.823, 17.735], [8.569, 4.456, 12.951], [5.599, 0.366, 15.983], [0.107, 7.676, 15.466], [7.934, 6.725, 14.579], [2.965, 10.052, 14.532], [8.488, 9.368, 15.22], [2.694, 5.061, 19.197], [8.55, 4.059, 19.622], [9.89, 1.314, 14.884], [9.329, 8.044, 17.576], [1.917, 5.403, 15.776], [10.014, 3.858, 15.971], [2.822, 8.403, 14.088], [3.116, 7.753, 16.687], [1.727, 2.935, 14.964]]}, "structure_after_r2SCAN": {"cell_angstrom": [10.5, 10.5, 30.0], "elements": "Si O O O O O O Si O Si O O Si O Si Si O O O O O O O Si O Si Si Si O Si O O Si O Si O O O Si Si O O O O O O Si Si O O O O O O Si Si O O O O O Si Si O O O O Si O Si O Si Hf O O Hf O O Hf Hf Hf O O Hf O O Hf O O O O O O Hf Hf O O Hf O O O O O O O O Hf O O Hf O O Hf Hf O O Hf O O O O O O Hf O Hf O O O Hf O O O Hf Hf Hf Hf O O O O O Hf Hf O Mo Ge Mo O O Mo O O Ge O O O O Ge O O Ge O O Mo O O O O O O O", "tags": "1110101010101110100110010101011000111110100101100001110011010011010000012111122211122211212122121112111211122212212212112221211112122121212122221111111111111111111111111111", "positions_angstrom": [[7.287, 4.25, 12.047], [2.629, 10.283, 11.142], [0.5, 5.124, 13.808], [4.388, 4.452, 6.11], [2.484, 7.584, 11.435], [7.135, 4.186, 6.043], [2.219, 2.492, 11.734], [8.097, 5.47, 6.418], [6.692, 2.765, 12.205], [2.338, 1.19, 5.854], [6.398, 1.437, 9.851], [5.652, 2.505, 7.487], [5.642, 7.413, 9.675], [7.097, 6.707, 9.775], [10.016, 5.091, 12.54], [0.326, 8.301, 8.479], [8.246, 8.538, 11.739], [5.387, 7.601, 8.088], [7.51, 8.94, 7.021], [6.826, 0.138, 12.114], [3.538, 5.832, 12.912], [2.685, 3.723, 7.822], [7.8, 0.941, 7.612], [1.468, 3.63, 10.854], [9.202, 10.196, 5.466], [6.136, 1.442, 11.463], [0.176, 9.542, 5.797], [0.934, 4.353, 15.205], [9.549, 5.746, 5.717], [3.149, 1.309, 11.121], [9.869, 6.535, 11.828], [5.148, 8.707, 5.826], [6.307, 1.23, 8.259], [0.181, 9.492, 7.411], [1.806, 8.933, 10.908], [6.315, 5.431, 12.641], [9.63, 8.044, 9.547], [4.54, 6.465, 10.386], [7.339, 5.244, 9.141], [5.132, 10.328, 6.082], [6.892, 4.355, 15.854], [1.743, 5.409, 5.882], [5.978, 4.854, 8.324], [2.406, 4.954, 10.694], [0.517, 6.892, 7.689], [3.392, 1.739, 9.557], [3.262, 6.178, 11.348], [0.481, 6.482, 6.115], [0.49, 7.967, 5.329], [2.345, 2.781, 5.397], [3.814, 0.568, 5.537], [5.839, 8.802, 10.503], [1.641, 8.72, 9.312], [0.068, 4.045, 11.466], [2.765, 4.144, 6.252], [6.256, 7.944, 6.757], [7.628, 4.347, 10.452], [6.054, 8.235, 13.073], [8.501, 5.274, 7.994], [4.579, 1.355, 11.821], [6.557, 0.323, 5.419], [7.849, 10.387, 6.35], [6.736, 9.057, 11.844], [0.343, 8.997, 11.619], [1.267, 0.123, 5.225], [1.046, 2.85, 9.484], [5.297, 0.058, 7.708], [2.272, 2.344, 8.567], [1.971, 1.234, 7.438], [5.749, 4.013, 6.933], [7.004, 6.656, 6.138], [9.635, 8.005, 11.178], [10.265, 2.265, 24.378], [4.816, 8.842, 19.038], [1.977, 0.056, 15.973], [8.87, 2.241, 16.272], [7.428, 7.746, 21.053], [3.867, 4.013, 24.804], [2.425, 7.512, 23.282], [5.016, 5.762, 24.37], [1.406, 2.212, 20.581], [6.073, 9.216, 16.289], [2.541, 1.996, 19.018], [10.263, 5.764, 24.386], [6.265, 5.763, 22.786], [6.307, 0.511, 24.752], [1.148, 9.37, 20.69], [10.489, 0.744, 20.487], [9.116, 7.515, 24.813], [2.038, 0.596, 13.526], [9.119, 0.521, 24.812], [9.737, 5.777, 20.254], [9.116, 4.012, 24.808], [5.014, 9.259, 24.376], [8.857, 0.352, 19.429], [1.015, 9.257, 22.801], [5.199, 6.619, 15.117], [3.225, 6.614, 14.683], [7.208, 6.879, 17.124], [1.058, 4.015, 24.751], [5.923, 3.762, 18.674], [7.686, 3.959, 21.145], [4.645, 0.333, 14.607], [3.543, 9.261, 22.988], [5.018, 6.379, 20.394], [7.484, 9.314, 19.041], [1.283, 5.817, 20.471], [8.794, 2.265, 22.989], [1.059, 0.514, 24.751], [7.68, 7.514, 23.279], [4.647, 0.815, 17.351], [3.867, 7.512, 24.803], [10.266, 9.263, 24.388], [8.567, 7.505, 19.416], [8.794, 9.266, 23.002], [3.539, 5.762, 22.987], [1.327, 8.124, 17.357], [1.022, 2.263, 22.795], [2.438, 0.423, 21.121], [5.08, 0.691, 20.241], [1.013, 5.767, 22.799], [3.546, 2.261, 22.994], [6.308, 4.019, 24.751], [6.242, 2.267, 20.668], [3.868, 0.51, 24.807], [6.175, 9.302, 20.592], [7.434, 0.412, 21.137], [4.735, 3.64, 20.842], [10.367, 3.42, 19.704], [7.681, 0.515, 23.284], [7.953, 2.215, 19.541], [8.792, 5.765, 22.998], [6.307, 7.509, 24.747], [5.16, 7.847, 17.316], [7.678, 4.015, 23.279], [3.581, 0.353, 18.883], [5.014, 2.262, 24.383], [2.029, 7.557, 21.126], [6.268, 2.269, 22.8], [1.964, 4.038, 21.222], [1.057, 7.514, 24.76], [6.268, 9.258, 22.794], [2.429, 4.012, 23.278], [2.43, 0.511, 23.28], [9.844, 8.871, 20.103], [4.571, 4.96, 19.592], [1.199, 1.352, 14.878], [8.983, 7.913, 15.771], [9.436, 1.022, 17.686], [7.05, 1.481, 15.906], [6.803, 5.022, 17.41], [1.94, 9.503, 18.756], [7.677, 5.647, 19.156], [6.413, 6.709, 13.833], [5.053, 5.774, 17.761], [1.061, 6.812, 18.664], [8.39, 3.87, 17.793], [8.603, 4.434, 12.964], [5.703, 0.411, 16.013], [0.239, 7.733, 15.47], [8.031, 6.818, 14.585], [3.062, 10.1, 14.559], [8.624, 9.444, 15.232], [2.865, 5.118, 19.226], [8.731, 4.11, 19.669], [9.986, 1.352, 14.914], [9.473, 8.133, 17.579], [1.995, 5.458, 15.774], [10.114, 3.906, 16.004], [2.932, 8.455, 14.103], [3.234, 7.799, 16.71], [1.818, 2.984, 14.971]]}, "run_times": ["melt and quench of 2 cells with the learned potential PET-MAD, 64 runs (172 atoms): 2,213 to 8,244 s each on 4 vCPUs (AMD EPYC, Intel Xeon).", "r²SCAN relaxation, 128 runs (172 atoms): 115 to 1,035 s each on 16 vCPUs (AMD EPYC, Intel Xeon).", "HSE06 single point, 4 runs (172 atoms): 483 to 725 s each on 16 vCPUs (AMD EPYC, Intel Xeon)."]}